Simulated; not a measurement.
{"formula": "Ta4CuGe", "space_group": "I422", "property": "electron–phonon coupling and superconductivity", "method": {"name": "Harmonic phonons and their coupling to the electrons by linear response in PBEsol, with spin–orbit coupling, and then the isotropic Eliashberg equations, with an assumed μ* of 0.13, the conventional value (arXiv:cond-mat/9604124), which we take at the phonons' root mean square energy", "program": "dft", "known_error": "In our tests on 11 heavy superconductors it gave 0.4 to 3.4 times the measured transition temperatures, and typically 0.8 times."}, "notes": ["The mesh of phonons stands for a supercell 15 Å wide. The electrons' smearing of 0.4 eV, with which the phonons were calculated, can hide a weak charge-density wave. For the sums over the Fermi surface, the phonons and their coupling were interpolated onto a much denser mesh.", "A transition temperature of zero means that none was found down to 0.1 K.", "Our own script gets the gap at 0 K, which is Δ and not 2Δ, from the isotropic transition by Mitrović's fit, the coherence length from that gap, and the penetration depth from λ and the plasma energy, as means over directions for a crystal without defects.", "It's in PBEsol since we don't run r²SCAN's linear response with spin–orbit coupling."], "caution": "Some of these results are doubtful; see the notes after them.", "structure": {"cell": {"a": 6.235, "c": 5.023}, "sites": [["Ta", "8j", 0.1574, 0.6574, 0.25], ["Cu", "2a", 0, 0, 0], ["Ge", "2b", 0, 0, 0.5]], "relaxed_in": "r²SCAN", "starting_structure": "a guess, made by putting other elements into another crystal's structure, and relaxing or resizing it with learned potentials"}, "values": {"electron_phonon_coupling_lambda": 0.4, "lambda_by_the_element_that_moves": {"Ta": 0.34, "Cu": 0.03, "Ge": 0.03}, "three_lowest_branches_share_of_lambda_percent": 31, "most_strongly_coupled_share_of_the_zone_that_gives_half_of_lambda_percent": 39, "superconducting_temperature_K": 0.24, "superconducting_temperature_at_other_mu_star_K": {"0.10": 0.59, "0.16": 0}, "superconducting_temperature_anisotropic_K": 0.27, "superconducting_temperature_by_mcmillans_formula_K": 0.27, "superconducting_temperature_by_allen_and_dynes_formula_K": 0.27, "superconducting_gap_meV": 0.037, "london_penetration_depth_nm": 68, "coherence_length_nm": 1500, "sommerfeld_coefficient_with_phonon_enhancement_mJ_per_K2_per_mol_of_formula_units": 11, "states_of_both_spins_at_fermi_level_per_eV_per_atom": 0.56, "plasma_energy_eV": 3.4, "root_mean_square_fermi_speed_1e6_m_per_s": 0.36, "coupling_weighted_logarithmic_mean_phonon_energy_meV": 14, "coupling_weighted_root_mean_square_phonon_energy_meV": 16, "lambda_times_mean_square_phonon_energy_meV2": 98, "phonon_energy_below_which_half_of_lambda_lies_meV": 13, "highest_phonon_energy_meV": 36}, "ground_state": {"method": "r²SCAN", "program": "dft", "energy_above_hull_meV_per_atom": 0, "magnetic_order": "none"}, "notes_on_the_results": {"notes": ["The values aren't for the structure given, but for the one to which it relaxes again in PBEsol without spin–orbit coupling, where its volume is 1.5% smaller.", "The anisotropic transition temperature is from equations that let the gap vary over the Fermi surface, and follow the density of states away from the Fermi level. At a quarter of that temperature, the middle 90% of the states at the Fermi level have gaps of 0.032 to 0.051 meV, a spread of 49% of their mean. With a transition under 1 K, that spread is unsure, and isn't among the values.", "With an eighth of the points on the mesh for the Fermi surface, λ comes out 1% lower, and the transition within 0.1 K. The full mesh's density of states is within 3% of the converged one. The phonons' own mesh wasn't refined. The phonons were calculated directly at none of the wavevectors that would double the primitive cell, so an instability there could be missed."]}, "run_times": {"this_property": ["PBEsol single point, 2 runs (6 atoms): 9 s (96 k-points) and 16 s (10×10×10 k-mesh) on 4 vCPUs (Intel Xeon).", "PBEsol relaxation (6 atoms, 360 k-points, 6 steps): 22 s on 4 vCPUs (Intel Xeon).", "PBEsol+SOC DFPT electron–phonon coupling with its ground state, Boltzmann resistivity and Eliashberg equations (6 atoms, 6×6×6 k-mesh, 3×3×3 q-mesh, 16×16×16 fine k- and q-mesh): 18 min on 60 vCPUs (Intel Xeon).", "Together these used 18 vCPU-hours."]}}